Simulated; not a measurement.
{"material": "amorphous SiO₂/largely crystalline HfO₂ with an oxide layer of 75% Pa and 25% Ga", "family": "dipole layers between amorphous silica and largely crystalline hafnia", "design": {"dopant": "Pa", "codopant": "Ga", "share": 25}, "added_cations_1e14_per_cm2": {"Ga": 1.81, "Pa": 5.44}, "method": "Learned potentials made this structure. NEP89 quenched the two films, and PET-MAD relaxed them, and then, with every mass set to 25 u, melted the middle of the stack at 5000 K, held it at 3200 K for 4.5 ps, cooled it to 1400 K in 9 ps and then to 100 K, and relaxed it. r²SCAN at 500 eV (PAW, Γ point, dipole correction) then relaxed it for up to 12 steps, towards 0.12 eV/Å. Atoms tagged 0 stayed where the potentials put them, and those tagged 2 moved as one body. The undoped stacks' and crystalline oxides' values were calculated beforehand in the DFT code, with the same PAW files. A threshold shift is the vacuum step of a blank, which is the same stack with a layer of HfO₂, less this stack's.", "check_against_measurements": "This method missed its check: for six elements, differences between mean shifts were 0.32 V off, where 0.25 was allowed and predicting no change gives 0.44. That supports a large change's direction, and not its size. The other quantities are unchecked. No measured shift was compared for Ga. No measured shift was compared for Pa.", "limits": "There is no silicon channel, gate metal or fixed charge, and the layer was put at the interface by hand. The potentials have no explicit long-range electrostatics. PET-MAD's energies favour large dipoles more than r²SCAN's do, so it probably exaggerates differences between layers. The slab's free faces can set its gap. The melt's height is fixed by an assumed volume for each oxide, which the added thickness mostly repeats.", "note": "This is one small glass. Its step scatters from glass to glass by 0.6 to 1.2 V, depending on the layer, so only the mean of many is a prediction. A state's shares are as the DFT code divides it among the atoms, and another division would give other shares.", "zero_of_the_shifts": "The blank only adds HfO₂ to HfO₂, which should shift nothing, yet its vacuum step lies 0.26 ± 0.05 V from that of the stack with no layer, for an unknown cause. So the zero of these shifts is unsure by about that much, and those from the blank were mostly more negative than the measured ones. This layer's mean shift is negative from the blank and positive from the stack with no layer, so the calculation doesn't show which way it moves a threshold.", "threshold_shift_of_all_cells_V": {"mean": -0.136, "standard_error": 0.065, "cells": 128, "mean_from_the_stack_with_no_layer": 0.129}, "r2SCAN": {"vacuum_step_hafnia_less_silica_eV": -1.85, "slab_gap_eV": 3.038, "highest_filled_state_shares": {"Si": 0.0, "O": 0.89, "Hf": 0.01, "Pa": 0.09, "Ga": 0.0}, "lowest_empty_state_shares": {"Si": 0.0, "O": 0.11, "Hf": 0.01, "Pa": 0.88, "Ga": 0.0}, "threshold_shift_V": -0.552, "largest_force_left_eV_per_angstrom": 0.111, "dopants": {"Ga": {"effective_coordination_number": 3.87, "oxygen_bond_angstrom": 1.835, "share_of_its_oxygens_on_Si": 0.62, "share_of_its_oxygens_on_Hf": 0.12}, "Pa": {"effective_coordination_number": 5.12, "oxygen_bond_angstrom": 2.179, "share_of_its_oxygens_on_Si": 0.27, "share_of_its_oxygens_on_Hf": 0.5}}, "Si_O_Si_bridges": 40, "oxygens_on_one_Si": 16, "O_O_bonds": 0}, "structure_from_the_learned_potentials": {"cell_angstrom": [10.5, 10.5, 29.0], "elements": "Si O O O O O Si Si Si O O Si O O O O Si O Si O O Si Si O O O Si O O Si O O Si Si O Si O Si O O Si Si Si O O O O O Si O O O O O O O O O Si O O O Si O Si O Si O O O Si O Hf Hf Hf O O O O O O O O O O O O Hf Hf Hf O O Hf Hf Hf O Hf Hf O Hf Hf O O O O O Hf O O O Hf Hf O Hf O O O Hf O Hf O O O O O O O O Hf O O O O O O Hf Hf Hf O Hf O O O O Pa O O O O O O Pa O O O O Pa Ga Pa O O Pa O O Pa O O O O Ga", "tags": "11100010111010010101100000010100011110001100100101010010101101101001010122221122211221111112112221212121112211112111221221111222221221212221112211111111111111111111111111", "positions_angstrom": [[8.91, 4.482, 11.243], [8.955, 4.944, 9.671], [4.158, 2.152, 10.944], [1.648, 9.165, 5.44], [3.771, 7.743, 5.062], [7.476, 1.032, 5.703], [10.074, 0.196, 17.868], [8.667, 5.42, 8.116], [4.106, 5.805, 15.923], [10.358, 0.955, 12.576], [5.902, 4.094, 10.613], [5.131, 8.196, 5.849], [0.576, 9.052, 11.663], [7.151, 5.95, 7.997], [3.136, 3.356, 7.006], [7.103, 5.35, 16.52], [9.757, 3.975, 6.094], [4.596, 2.284, 18.262], [4.71, 3.02, 6.978], [5.19, 9.462, 14.816], [1.911, 4.568, 9.052], [0.182, 9.459, 6.056], [2.316, 7.725, 5.759], [6.136, 0.165, 7.726], [9.752, 8.157, 5.719], [8.655, 4.036, 7.283], [6.038, 0.501, 6.166], [2.226, 0.45, 11.286], [9.465, 2.635, 5.289], [2.026, 5.914, 10.013], [4.958, 1.707, 6.04], [1.26, 6.576, 5.34], [10.224, 6.617, 5.904], [3.824, 0.572, 11.115], [5.809, 5.729, 13.337], [5.448, 2.686, 10.091], [0.074, 9.808, 16.586], [5.891, 5.716, 7.008], [1.317, 1.88, 8.307], [0.708, 3.971, 6.811], [6.058, 0.066, 9.34], [0.998, 5.29, 12.583], [0.189, 0.71, 8.466], [9.818, 6.382, 7.476], [6.944, 8.539, 12.574], [0.458, 9.828, 7.632], [9.933, 0.17, 5.34], [6.512, 1.44, 10.099], [9.016, 1.282, 6.057], [0.65, 6.814, 10.101], [6.062, 6.858, 5.834], [10.417, 0.455, 10.005], [9.345, 1.273, 7.677], [4.539, 5.926, 7.899], [3.216, 7.005, 9.673], [2.402, 7.455, 7.369], [8.874, 7.88, 10.896], [9.585, 5.311, 5.166], [0.636, 0.14, 11.423], [8.046, 5.6, 12.047], [4.741, 8.423, 7.42], [4.494, 10.301, 9.828], [10.414, 7.638, 11.306], [5.104, 2.772, 8.522], [7.276, 8.218, 10.981], [5.697, 9.625, 5.343], [1.774, 3.389, 7.876], [10.42, 4.301, 11.855], [5.662, 4.224, 6.408], [8.752, 4.834, 14.529], [3.788, 7.325, 8.176], [7.036, 9.447, 9.952], [4.379, 4.525, 23.498], [7.879, 9.778, 23.516], [6.129, 1.861, 22.401], [7.879, 0.746, 22.124], [2.502, 4.468, 19.633], [1.411, 4.785, 14.031], [6.131, 8.483, 23.885], [4.38, 3.272, 21.913], [7.883, 8.527, 21.93], [6.074, 0.604, 16.76], [9.923, 9.578, 19.07], [6.127, 5.673, 23.93], [6.126, 0.427, 23.937], [2.948, 1.889, 16.428], [7.386, 10.079, 19.782], [4.21, 8.616, 19.86], [3.058, 0.814, 18.261], [2.386, 5.844, 18.122], [7.897, 5.891, 19.089], [4.379, 0.745, 22.116], [6.127, 6.248, 18.155], [0.896, 8.399, 19.794], [4.378, 9.78, 23.513], [0.879, 0.746, 22.116], [0.879, 4.527, 23.503], [7.956, 8.246, 19.684], [4.381, 8.525, 21.929], [7.816, 3.95, 19.79], [7.878, 4.525, 23.501], [9.703, 7.369, 20.354], [2.629, 0.429, 23.934], [10.323, 2.787, 15.4], [8.682, 0.952, 17.713], [2.452, 9.742, 19.515], [2.631, 7.115, 22.41], [9.626, 3.233, 23.876], [7.289, 3.1, 18.047], [4.9, 10.219, 18.798], [4.307, 3.48, 19.851], [0.732, 2.954, 19.603], [9.632, 8.486, 23.886], [6.819, 1.033, 18.66], [1.492, 4.277, 17.192], [4.341, 5.171, 17.509], [7.88, 6.001, 22.118], [9.628, 1.864, 22.405], [5.263, 6.95, 15.797], [9.63, 7.116, 22.411], [2.631, 5.674, 23.931], [2.646, 7.234, 20.258], [3.365, 9.878, 16.729], [9.556, 2.253, 20.352], [6.222, 2.227, 20.293], [2.63, 3.234, 23.868], [0.874, 3.273, 21.919], [9.63, 0.429, 23.938], [2.629, 1.862, 22.399], [7.878, 3.274, 21.916], [8.836, 7.826, 14.787], [9.629, 5.674, 23.931], [0.881, 5.998, 22.117], [2.675, 1.964, 20.128], [0.879, 8.524, 21.929], [1.832, 3.358, 15.392], [0.879, 9.78, 23.512], [6.13, 7.116, 22.409], [6.128, 3.231, 23.87], [5.275, 9.088, 16.821], [5.796, 4.782, 19.693], [2.059, 1.778, 14.046], [4.38, 5.998, 22.112], [2.629, 8.486, 23.883], [3.15, 0.211, 14.621], [1.739, 8.989, 14.548], [8.295, 3.049, 11.731], [10.022, 6.223, 16.482], [6.063, 7.525, 20.238], [7.449, 2.773, 15.264], [9.754, 4.088, 18.709], [9.017, 4.254, 16.571], [4.356, 7.604, 18.159], [0.216, 6.75, 12.675], [1.164, 7.442, 18.049], [4.46, 10.428, 12.478], [8.889, 2.173, 13.59], [6.119, 10.031, 13.31], [7.396, 6.554, 14.28], [7.482, 0.732, 13.426], [0.832, 1.278, 18.297], [0.508, 7.83, 15.728], [6.242, 7.069, 10.542], [2.638, 6.496, 16.073], [5.49, 2.666, 16.091], [4.827, 1.671, 14.508], [2.262, 5.417, 11.552], [6.943, 8.154, 17.772], [4.013, 4.345, 15.189], [6.197, 5.567, 11.526]]}, "structure_after_r2SCAN": {"cell_angstrom": [10.5, 10.5, 29.0], "elements": "Si O O O O O Si Si Si O O Si O O O O Si O Si O O Si Si O O O Si O O Si O O Si Si O Si O Si O O Si Si Si O O O O O Si O O O O O O O O O Si O O O Si O Si O Si O O O Si O Hf Hf Hf O O O O O O O O O O O O Hf Hf Hf O O Hf Hf Hf O Hf Hf O Hf Hf O O O O O Hf O O O Hf Hf O Hf O O O Hf O Hf O O O O O O O O Hf O O O O O O Hf Hf Hf O Hf O O O O Pa O O O O O O Pa O O O O Pa Ga Pa O O Pa O O Pa O O O O Ga", "tags": "11100010111010010101100000010100011110001100100101010010101101101001010122221122211221111112112221212121112211112111221221111222221221212221112211111111111111111111111111", "positions_angstrom": [[8.984, 4.48, 11.187], [9.008, 4.947, 9.642], [4.205, 2.126, 10.942], [1.648, 9.165, 5.44], [3.771, 7.743, 5.062], [7.476, 1.032, 5.703], [10.321, 0.074, 17.681], [8.667, 5.42, 8.116], [4.292, 5.672, 15.742], [10.457, 0.958, 12.559], [5.937, 4.088, 10.597], [5.131, 8.196, 5.849], [0.63, 9.037, 11.656], [7.151, 5.95, 7.997], [3.136, 3.356, 7.006], [7.261, 5.192, 16.28], [9.757, 3.975, 6.094], [4.883, 2.143, 18.063], [4.71, 3.02, 6.978], [5.322, 9.36, 14.664], [1.937, 4.558, 9.048], [0.182, 9.459, 6.056], [2.316, 7.725, 5.759], [6.136, 0.165, 7.726], [9.752, 8.157, 5.719], [8.655, 4.036, 7.283], [6.038, 0.501, 6.166], [2.278, 0.415, 11.228], [9.465, 2.635, 5.289], [2.083, 5.897, 9.994], [4.958, 1.707, 6.04], [1.26, 6.576, 5.34], [10.224, 6.617, 5.904], [3.872, 0.546, 11.071], [5.921, 5.69, 13.243], [5.479, 2.681, 10.076], [0.286, 9.638, 16.42], [5.891, 5.716, 7.008], [1.317, 1.88, 8.307], [0.708, 3.971, 6.811], [6.108, 0.066, 9.326], [1.086, 5.247, 12.536], [0.189, 0.71, 8.466], [9.818, 6.382, 7.476], [7.05, 8.493, 12.512], [0.458, 9.828, 7.632], [9.933, 0.17, 5.34], [6.548, 1.445, 10.077], [9.016, 1.282, 6.057], [0.707, 6.783, 10.09], [6.062, 6.858, 5.834], [10.429, 0.44, 10.006], [9.345, 1.273, 7.677], [4.539, 5.926, 7.899], [3.252, 7.015, 9.684], [2.402, 7.455, 7.369], [8.963, 7.872, 10.832], [9.585, 5.311, 5.166], [0.693, 0.122, 11.396], [8.129, 5.624, 11.968], [4.741, 8.423, 7.42], [4.549, 10.275, 9.8], [10.488, 7.622, 11.283], [5.104, 2.772, 8.522], [7.368, 8.215, 10.916], [5.697, 9.625, 5.343], [1.774, 3.389, 7.876], [10.492, 4.284, 11.801], [5.662, 4.224, 6.408], [8.844, 4.582, 14.298], [3.788, 7.325, 8.176], [7.122, 9.468, 9.923], [4.641, 4.378, 23.268], [8.141, 9.63, 23.286], [6.391, 1.713, 22.171], [8.141, 0.598, 21.894], [2.807, 4.366, 19.508], [1.522, 4.722, 13.97], [6.393, 8.336, 23.656], [4.642, 3.125, 21.683], [8.145, 8.38, 21.701], [6.274, 0.476, 16.573], [10.167, 9.473, 18.895], [6.389, 5.525, 23.701], [6.388, 0.279, 23.707], [3.23, 1.756, 16.246], [7.612, 9.943, 19.56], [4.447, 8.479, 19.651], [3.306, 0.676, 18.102], [2.649, 5.749, 18.016], [8.156, 5.745, 18.782], [4.641, 0.597, 21.886], [6.355, 6.112, 17.942], [1.118, 8.263, 19.572], [4.64, 9.632, 23.283], [1.141, 0.599, 21.887], [1.141, 4.379, 23.274], [8.192, 8.122, 19.461], [4.643, 8.377, 21.7], [8.074, 3.829, 19.616], [8.14, 4.378, 23.272], [9.94, 7.226, 20.126], [2.891, 0.282, 23.704], [10.483, 2.752, 15.328], [8.931, 0.828, 17.515], [2.69, 9.595, 19.319], [2.893, 6.968, 22.18], [9.888, 3.086, 23.647], [7.561, 2.987, 17.876], [5.123, 10.076, 18.605], [4.584, 3.355, 19.646], [0.996, 2.858, 19.349], [9.894, 8.338, 23.657], [7.075, 0.902, 18.443], [1.751, 4.064, 17.174], [4.572, 5.016, 17.31], [8.142, 5.853, 21.888], [9.89, 1.716, 22.175], [5.452, 6.826, 15.639], [9.892, 6.969, 22.182], [2.893, 5.526, 23.701], [2.876, 7.076, 20.009], [3.551, 9.731, 16.555], [9.852, 2.1, 20.119], [6.488, 2.095, 20.077], [2.892, 3.086, 23.639], [1.136, 3.126, 21.69], [9.892, 0.281, 23.708], [2.891, 1.715, 22.17], [8.14, 3.126, 21.686], [9.014, 7.699, 14.669], [9.891, 5.526, 23.702], [1.143, 5.851, 21.887], [2.947, 1.832, 19.888], [1.141, 8.376, 21.7], [2.011, 3.262, 15.281], [1.141, 9.633, 23.282], [6.392, 6.968, 22.18], [6.39, 3.084, 23.64], [5.476, 8.959, 16.632], [6.062, 4.666, 19.507], [2.194, 1.679, 13.959], [4.642, 5.851, 21.883], [2.891, 8.338, 23.654], [3.29, 0.098, 14.518], [1.917, 8.846, 14.396], [8.363, 3.053, 11.649], [10.243, 5.988, 16.212], [6.314, 7.381, 20.007], [7.653, 2.593, 15.238], [9.978, 3.997, 18.569], [9.179, 4.129, 16.461], [4.563, 7.45, 17.97], [0.315, 6.718, 12.655], [1.329, 7.272, 17.836], [4.52, 10.368, 12.417], [8.967, 2.194, 13.487], [6.236, 10.017, 13.19], [7.576, 6.41, 14.16], [7.591, 0.722, 13.265], [1.089, 1.138, 18.068], [0.688, 7.678, 15.533], [6.327, 7.083, 10.446], [2.825, 6.34, 15.933], [5.645, 2.55, 15.936], [5.035, 1.551, 14.364], [2.351, 5.388, 11.523], [7.153, 8.024, 17.548], [4.161, 4.212, 15.01], [6.253, 5.593, 11.43]]}, "run_times": ["melt and quench of 2 cells with the learned potential PET-MAD, 64 runs (170 atoms): 2,707 to 6,638 s each on 4 vCPUs (AMD EPYC, Intel Xeon).", "r²SCAN relaxation, 128 runs (170 atoms): 291 to 1,567 s each on 16 vCPUs (AMD EPYC, Intel Xeon).", "HSE06 single point, 4 runs (170 atoms): 476 to 1,054 s each on 16 vCPUs (AMD EPYC, Intel Xeon)."]}